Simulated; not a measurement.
{"material": "amorphous HfSiO₄", "defect": "interstitial K", "method": "These results are calculated by density functional theory, in the hybrid HSE06 unless a key names another functional. The film is modelled by 6 periodic cells, with no surface, which were chosen from 8 for a low energy, a wide gap and few dangling bonds. First the learned potential PET-MAD-S 1.6 quenched them from the melt at about 70 K/ps, with springs to keep hot anions from pairing. r²SCAN then aged each by keeping whichever of over 100 local disturbances lowered it, and r²SCAN+rVV10 relaxed it to zero stress. Plain r²SCAN then relaxed its atoms once more. Each site is a random hollow of a cell. The film only relaxes about the defect, and isn't melted or annealed with it, so an impurity that was there during growth may be bonded otherwise. The search can move the defect by a bond or more, and to another place at each charge. Our plane-wave PAW DFT code relaxed each charge at fixed volume and spin, first in r²SCAN (500 eV) from distorted starts and from the neighbouring charges' structures, and then in HSE06 (450 eV) from the best of those, at Γ. Spin–orbit coupling and zero-point motion are left out. Charged cells have Kumagai and Oba's correction, and vertical levels that of Gake et al., both in our own code, with the film's dielectric constants from perturbation theory in r²SCAN, at Γ in one to three of its cells.", "known_error": "In our tests, mostly on vacancies, H and main-group guests in oxides and nitrides, a site's thermodynamic level in HSE06 moved by 0.05 eV in VASP at the same structures (root mean square), by 0.2 in a cell four times as large, and by 0.2 with 60% more starts, which moved a mean of six sites by 0.1. Most hardly moved, and a few by 1 eV or more. Those starts moved HSE06's vertical levels by 0.4 eV, and formation energies in both HSE06 and r²SCAN by 0.2, apart from two sites in Si₃N₄. Where we compared them, HSE06's gaps of such cells lay from about 1.5 eV under measured ones (SiO₂ and AlN) to about 1 over (Nb₂O₅), so whether a level near an edge is in a real film's gap isn't settled.", "check_against_measurements": "In HSE06, eleven vertical levels in amorphous oxides were 0.9 eV from measured absorption, photoemission and detrapping energies (root mean square), which misses our bar of 0.6, though an absorption also has the attraction that these leave out. The error in a change was 1.2 eV, against 2.1 for predicting none. HSE06's thermodynamic levels in two silicate glasses failed against redox potentials in melts: under 80% of pairs were in order, and changes were worse than predicting none. A melt compensates each charge and these cells don't, and the errors follow the defect's charge, by about 1 eV for each unit.", "definitions": "A level is the Fermi level at which two relaxed charges are equal in energy, whatever barrier lies between them. A vertical level keeps the atoms of its first charge, and has no attraction between electron and hole. Each method's edges are its own highest filled and lowest empty levels of the same cell with nothing added. They can be tail states, and they and the film's own traps can lie on the miscoordinated atoms that a fast quench leaves. U is the level at which a charge gains an electron less that at which it loses one. It is given only at sites where every carrier is on or beside the defect, and the spin on the K changes in both steps with no bond between anions made or broken, so its mean needn't be the difference of the mean levels. A carrier counts as spread if under about half of it lies in a sphere of 15 atoms' volume. So small a cell can't hold a shallow, hydrogen-like state. A state with no unpaired electron is spin-restricted. Each method has its own state of each charge, which is the lowest that it found, except that one with a spread carrier has to be 0.7 eV lower to count, and one with a carrier trapped elsewhere 0.5 eV. Charges that weren't tried can be lower, as the film itself can trap further carriers. A bond is any contact within 0.45 Å of the covalent radii's sum that no third atom bridges at over 80°. Formation energies have the Fermi level at the method's own valence edge, and exchange atoms with bcc K. They leave out what the glass itself gained, where undoing the defect shows a gain. If the K held all the change, its formal valence would be the charge.", "charges_tried": ["+1", "0"], "sites": 6, "levels": [{"charges": "+1/0", "above_valence_edge_in_hse06_ev": {"mean": 5.13, "standard_deviation": 0.19, "sites": 6}, "below_conduction_edge_in_hse06_ev": {"mean": 0.81, "standard_deviation": 0.17, "sites": 6}, "above_valence_edge_by_site_in_hse06_ev": [4.95, 5.43, 5.04, 5.23, 5.2, 4.93], "above_valence_edge_in_r2scan_ev": {"mean": 4.24, "standard_deviation": 0.19, "sites": 6}, "notes_on_hse06": ["At all 6 sites a carrier lies mainly on the film's atoms beyond the defect's first neighbours at charge 0, in a trap that the film has anyway or that the defect made."]}], "states_in_hse06": [{"charge": "+1", "sites_where_it_is_the_lowest_of_the_charges_tried_somewhere_in_the_gap": 6, "sites_by_unpaired_electrons": {"0": 6}, "bonds_of_the_added_K": {"O": {"mean_number": 5.5, "mean_length_angstrom": 2.82}}, "formation_energy_in_r2scan_ev": {"mean": -5.25, "standard_deviation": 0.29, "sites": 6}}, {"charge": "0", "sites_by_where_its_carriers_lie": {"some trapped elsewhere in the film": 6}, "sites_where_it_is_the_lowest_of_the_charges_tried_somewhere_in_the_gap": 6, "sites_by_unpaired_electrons": {"1": 6}, "sites_by_element_with_most_spin": {"Hf": 6}, "spin_on_the_added_K_where_the_state_has_unpaired_electrons": {"mean": 0.0, "standard_deviation": 0.0, "sites": 6}, "bonds_of_the_added_K": {"O": {"mean_number": 6.2, "mean_length_angstrom": 2.85}}, "formation_energy_in_r2scan_ev": {"mean": -1.01, "standard_deviation": 0.44, "sites": 6}}], "film": {"cells": 6, "atoms_in_a_cell": {"Hf": 18, "O": 72, "Si": 18}, "atoms_of_all_its_cells_by_number_of_bonds_in_r2scan": {"Hf": {"5": 20, "6": 59, "7": 25, "8": 4}, "O": {"2": 219, "3": 196, "4": 17}, "Si": {"4": 107, "5": 1}}, "density_in_r2scan_rvv10_g_per_cm3": 5.42, "static_dielectric_constant_in_r2scan": 9.19, "electronic_dielectric_constant_in_r2scan": 3.09, "gap_in_hse06_ev": 5.94, "gap_in_r2scan_ev": 4.77, "cells_found_to_trap_one_hole_stably_with_nothing_added_in_hse06": "6 of 6", "level_of_that_hole_above_valence_edge_in_hse06_ev": {"mean": 0.82, "standard_deviation": 0.19, "sites": 6}, "cells_found_to_trap_one_electron_stably_with_nothing_added_in_hse06": "6 of 6", "level_of_that_electron_above_valence_edge_in_hse06_ev": {"mean": 5.36, "standard_deviation": 0.13, "sites": 6}}, "run_times": ["a batch of r²SCAN relaxations in our DFT code, 48 runs (108 to 109 atoms): 13 to 790 s each on 16 vCPUs (AMD EPYC).", "a batch of HSE06 relaxations in our DFT code, 25 runs (108 to 109 atoms): 48 to 944 s each on 16 vCPUs (AMD EPYC)."]}